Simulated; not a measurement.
{"formula": "Zn3Ga2Al2", "space_group": "P-1", "property": "optical response and colour of a metal", "method": {"name": "r²SCAN", "program": "dft", "known_error": "In our tests on 21 metals, its reflectance near 633 nm missed the measured one by 4 percentage points in the median, but by 19 to 28 in copper, TiN and AuAl₂, and in an earlier test by 38 in VN."}, "notes": ["The spectrum is that of independent particles, without local fields or spin–orbit coupling. The free electrons' damping isn't calculated, but taken as 0.1 eV. The transitions between bands are smeared by 0.1 eV, and their lifetimes, which would smooth peaks and dips, are left out.", "A reflectance is a flat surface's at normal incidence, and the colour is that of its mirror reflection in daylight. They and ε are means over polarisations. The film is free-standing and has that mean ε, and the sunlight is AM1.5G. The sphere is far smaller than the wavelength, and a value for a range is a mean over photon energy. The dip is the lowest clear local minimum from 390 to 750 nm, and its place is only rough.", "The lowest plasmon is taken as the first energy at which ε₁ rises through zero with an ε₂ under 2, or under 5 if that zero is sharp. The strongest peak of energy loss can lie far higher. Over 8 eV ε₁ often grazes zero, so the plasmon can be many eV wide, and another zero could have counted. Its energy hasn't been tested against measurement.", "The remaining notes are on the crystal's structure and ground state.", "The crystal's structure is within 0.1 Å of space group C2/m."], "values": {"unscreened_plasma_energy_of_free_electrons_eV": 7.96, "least_unscreened_plasma_energy_over_polarisations_eV": 6.5, "polarisation_of_plasmon_and_onset": "in the direction in which the crystal conducts best", "lowest_plasmon_eV": 13.72, "interband_onset_eV": null, "reflectance_percent": {"450 nm": 80, "550 nm": 77, "633 nm": 78, "650 nm": 79}, "permittivity_at_633_nm": {"ε1": -27, "ε2": 28}, "dip_in_reflectance": {"wavelength_nm": 570, "reflectance_percent": 77}, "interband_ε2": {"0.5 eV": 127, "0.75 eV": 95, "1 eV": 79, "1.25 eV": 48, "1.5 eV": 42, "2 eV": 27, "3 eV": 13, "5 eV": 2.3}, "plasmonic_quality_−ε1/ε2_at_633_nm": 0.96, "colour_CIELAB": {"L*": 90, "a*": 1, "b*": -2, "C*": 2}, "sunlight_absorbed_by_an_opaque_piece_percent": 19, "daylight_through_a_10_nm_film_percent": 11, "width_of_hyperbolic_range_eV": 0.0, "absorption_of_a_small_sphere_in_water_um2_per_um3": {"400 to 700 nm": 6.1, "700 to 1350 nm": 1.7}, "mean_interband_ε2_from_800_to_2500_nm": 74}, "structure": {"cell": {"a": 4.488, "b": 5.123, "c": 6.143, "alpha": 106.24, "beta": 102.65, "gamma": 110.98}, "sites": [["Zn", "1a", 0, 0, 0], ["Zn", "2i", 0.2647, 0.2647, 0.5292], ["Ga", "2i", 0.1174, 0.6182, 0.2364], ["Al", "2i", 0.3745, 0.8741, 0.7491]], "relaxed_in": "r²SCAN", "starting_structure": "a calculated one from the Alexandria database"}, "ground_state": {"method": "r²SCAN", "program": "dft", "energy_above_hull_meV_per_atom": 94, "magnetic_order": "none"}, "notes_on_the_results": {"notes": ["The free electrons' plasma energy is 7.96 eV (8.8 at 19° from b, 8.4 perpendicular to the ab plane and 6.5 at 3° from a). The plasmon is given for light polarised in the direction in which the crystal conducts best. With the transitions between bands, the lowest plasmon lies at 13.72 eV, where that polarisation's ε₁ rises through zero and ε₂, with the free electrons' part, is 0.32.", "For light polarised in the direction in which the crystal conducts best, the ε₂ of the transitions between bands is already over 1 at 0.3 eV, the lowest energy that is looked at, so no onset is given. A clear window, in which it stays under 1 just above the plasmon, is looked for only where the plasmon lies under 5 eV.", "At 633 nm, by axis, ε is −34 + 26i at 30° from b, −32 + 26i nearly perpendicular to the ab plane and −15 + 33i at 8° from a. Depending on the polarisation, the reflectance runs from 71 to 82%, a contrast of 12 points by the unrounded values.", "The absorption of a small sphere of it in water has no strong, clear peak between 0.5 and 5 eV, but rises to 48 μm² per μm³ by 5 eV. The sphere's plasmon needs ε₁ near −3.5 and a small ε₂."]}, "run_times": {"this_property": ["r²SCAN single point with independent-particle optics (7 atoms, 560 k-points, 72 bands, k·p interpolation between the k-points): 45 s on 16 vCPUs (AMD EPYC)."]}}